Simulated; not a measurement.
{"defect": "a dangling bond on Si, backed by two Si and one Ge (a centre of the Pb family)", "passivant": "B in place of the Si", "place": "0.9 Å into the Si₀.₇₅Ge₀.₂₅ from interface 1, strained Si₀.₇₅Ge₀.₂₅(001) under SiO₂", "stack": "SiO₂ on strained Si₀.₇₅Ge₀.₂₅(001)", "series": ["one dangling bond's passivants (at H106, a dangling bond on Si, backed by two Si and one Ge (a centre of the Pb family)) in a stack of SiO₂ on strained Si₀.₇₅Ge₀.₂₅(001), by the passivant", "B in place of the Si on the dangling bonds in a stack of SiO₂ on strained Si₀.₇₅Ge₀.₂₅(001)", "B in place of the X (X is the site's own atom), at the dangling bond that H106 leaves in a stack of SiO₂ on Si(001) (model 3), and in stacks of the same bonding, by the channel's share of Ge"], "model": "The clean cell has 208 atoms and is 10.9 × 10.9 Å in the plane. It repeats 18 Å of Si₀.₇₅Ge₀.₂₅ and 12 Å of amorphous SiO₂, with no vacuum. In the plane the Si₀.₇₅Ge₀.₂₅ has r²SCAN's lattice constant of Si (a = 5.444 Å). The alloy is ordered, but its atoms that bond to the film's anions are all Si, and so are those that bear H. Its band edges are those of a 16-atom cell of another order, which in r²SCAN lay within 0.06 eV (about 10% of the gap) of the mean of six random 64-atom ones. The film is one small, fully bonded network of about 2.2 g/cm³, which stands in for the glass. The channel's atoms with one, two and three bonds to O number 2, 5 and 2 at interface 1, and 2, 5 and 0 at interface 2. The cell has the bonds of a model of SiO₂ on Si(001). That is one of 48 networks that were annealed by switching bonds under a model of springs, with six H atoms on chosen sorts of site. The learned potential PET-MAD relaxed the lowest, and r²SCAN chose among eight for a low energy, a clean gap, a small field in the channel and a usual density. The cell was aged until 47 anneals and pushes with PET-MAD proposed nothing that r²SCAN put 0.01 eV lower. r²SCAN then relaxed its atoms and its period. A real interface has many local structures, and this is only one. The disorder of so small a cell leaves a built-in field of about 0.5 V/nm in the film, in HSE06, which shifts its levels with depth. The alloy's order has two planes of pure Si and two of half Ge in turn, which a trend with depth will follow. The three planes beside interface 2 have no Ge.", "method": "Plane-wave PAW DFT in our DFT code, with waves that fade out about a cutoff of 510 eV and end at 561, the one k-point (¼, ¼, ¼) and 0.01 eV of Gaussian smearing. The meta-GGA r²SCAN and the screened hybrid HSE06 each relaxed all the atoms, at a fixed lattice. The learned potential PET-MAD, which knows no charge, relaxed 10 starts of the bare defect and 17 with the passivant, and proposed their forms. Rough neutral single points, and then the relaxed states' orbitals, suggested which charges could be stable with the Fermi level between about -1.6 and 2.5 eV on HSE06's scale below. No charge past ±4 was tried, nor past ±2 in a cell that differs from the clean one only by an O atom or an added H. r²SCAN relaxed the likeliest forms, and any that were built by rule, with the charge +1, 0 or −1 when bare and 0, −1 or −2 with the passivant. HSE06 relaxed the lowest of them, and further starts. Each charge's lowest state was then solved again with a free spin and a search for lower electronic states. A charge counts only if it stays at the defect, and its periodic images are removed by this study's own solution of Komsa and Pasquarello's model for layered dielectrics. The single points are only of the charges that HSE06 holds. So small a cell can't show a shallow level. A layer's band edges are calculated apart, in the same functional on a k-mesh, and lined up by the potential at its inner atoms. They are the bulk material's, and lack a thin layer's confinement, though a monolayer's are those of the lone sheet. A crystal's have r²SCAN's shift from spin–orbit coupling, which nothing else has, and a glass's lie in the tails of its bands. No energy has vibrations or temperature.", "known_errors": "Against 10 measured activation energies of H₂'s reaction with dangling bonds and of the H's loss, with zero-point terms, HSE06 was 0.35 eV off on average (16% of their size). That missed our marks, but beat predicting no change between like cases. The others' mean misses were: HISS 0.36 eV (17%), r²SCAN 0.39 eV (18%). At the Si and Ge of a channel, its barriers counted from H₂ in the gas were on average 0.33 eV too low (21%), and its energies to free an H atom 0.48 eV too high (18%). Some of the measured barriers count from H₂ dissolved in the oxide, which could move that first error by 0.1 eV (6%) either way. Those are all in Si, SiGe, SiC or SiO₂, and no other material's, passivant's or step's energy was checked. r²SCAN's anharmonic X–H stretches were on average 2.6% from 12 measured ones, some of them on free surfaces. That failed our check, as it did no better between like cases than predicting no change. Against 10 measured levels of dangling bonds at Si and SiC under SiO₂, HSE06 was 0.58 eV off on average (28% of the gap). That failed our check, as it did no better between like cases than predicting no change. On Si its +1/0 levels were on average 0.31 eV too low (28%), and its 0/−1 levels 0.13 eV too high (12%). On SiC those of a C adatom over a second-layer C, which may not be the measured centre, were 2.01 eV too high (62%). Against 46 measured levels of main-group defects in bulk crystals, placed in the middle of such stacks' channels, HSE06 gave a value for 43, and was 0.13 eV off on average (7% of the gap). That missed our marks, but beat predicting no change between like cases. Against 24 measured levels of transition metals placed likewise, HSE06 was 0.18 eV off on average (13% of the gap). That passed our check. Against 9 measured levels in insulators, which are less surely assigned, HSE06 gave a value for 7, and was 0.54 eV off on average (8% of the insulator's calculated gap), mostly too low. That missed our marks, but beat predicting no change between like cases. Against 36 measured valence offsets at insulators, HSE06 was 0.73 eV off on average (36% of their size), mostly too low. That missed our marks, but beat predicting no change between like cases. HSE06's isotropic hyperfine couplings were a median of 22% from 9 measured ones. That missed our marks, but beat predicting no change between like cases. A 4×4 k-mesh moved r²SCAN's formation energies of seven defects by up to 0.03 eV (about 1%) in a stack on Si that is 12 Å wide, and a Si vacancy's by 0.18 eV (about 5%) in one of 11 Å. The search for forms had one round unless the method says two, and it can miss a lower one, above all in a glass. After one round, a harder search put some charge over 0.1 eV lower in r²SCAN in 18 of 70 random defects, by 0.55 eV on average (19% of those formation energies) and up to 1.3. After two, a third round did so in 8 of 50 others, by 0.47 eV on average (23% of those formation energies) and up to 1.0. A state with fewer than two unpaired electrons had our DFT code's light search for lower electronic states, and its standard one lowered none of 180 such states. In 139 defects, VASP's r²SCAN levels on the same structures differed by 0.02 eV on average (0.8% of the first layer's HSE06 gap). In 73 cases drawn at random, a wider search from another seed found a passivated form over 0.1 eV lower in r²SCAN for 21, by up to 3.44 eV (74% of its binding energy). In 69 cases, VASP's r²SCAN binding energy on the same structures differed by 0.03 eV on average (0.5%).", "notes": ["Bare: At a level outside the gap of Si₀.₇₅Ge₀.₂₅, one of the two charges would in time give its carrier to those bands. It stays at the defect here, since this thin cell's gap is wider or its own atoms hold it."], "conventions": "Edges, levels and orbitals count from each functional's own valence edge of Si₀.₇₅Ge₀.₂₅, where that layer comes nearest to the bare defect. A built-in field makes that edge vary with depth, which moves any energy that changes the charge. A binding energy is what it takes to remove the passivant, and a reaction energy is negative where passivation gives energy off. A solid element has its r²SCAN structure, a dense k-mesh, and no spin unless it's Cr, Mn, Fe, Co or Ni. An energy at an edge or at mid-gap has the Fermi level there in Si₀.₇₅Ge₀.₂₅, and each defect in its lowest held charge. Atoms keep their numbers in the clean stack, added ones follow those, and z runs across the layers. Each near atom is at its periodic image nearest the defect, so a bond may cross the cell's edge. An IAO charge is an atom's charge in our DFT code's intrinsic atomic orbitals.", "band_edges_eV": {"HSE06": {"Si₀.₇₅Ge₀.₂₅": {"valence": 0.0, "conduction": 0.91}, "amorphous SiO₂": {"valence": -3.75, "conduction": 3.73}}, "HISS": {"Si₀.₇₅Ge₀.₂₅": {"valence": 0.0, "conduction": 1.17}, "amorphous SiO₂": {"valence": -4.27, "conduction": 4.28}}, "TASK": {"Si₀.₇₅Ge₀.₂₅": {"valence": 0.0, "conduction": 0.84}, "amorphous SiO₂": {"valence": -3.57, "conduction": 4.93}}, "r²SCAN": {"Si₀.₇₅Ge₀.₂₅": {"valence": 0.0, "conduction": 0.57}, "amorphous SiO₂": {"valence": -3.15, "conduction": 3.22}}, "G₀W₀ from HSE06, in the bulk crystal, on HSE06's scale, with no like correction to the defect's levels": {"known_error": "G₀W₀'s edges aren't shown to be better than the hybrids'. It has no vertex terms or vibrations, its gap of Si is 1.41 eV, or 26% over the 1.12 measured at room temperature, and a start from r²SCAN made seven crystals' gaps 6 to 15% narrower.", "Si₀.₇₅Ge₀.₂₅": {"valence": -0.55, "conduction": 0.63}}}, "reaction_energy_at_mid-gap_eV": {"exchanging atoms with α-rhombohedral B and Si": {"HSE06": 0.05, "HISS": 0.12, "r²SCAN": 0.03}}, "effect on the gap of Si₀.₇₅Ge₀.₂₅": {"bare, it has a deep level in the gap; with the passivant, it has a deep level in the gap": ["HSE06", "HISS", "TASK"], "bare, it has a deep level in the gap; with the passivant, it is neutral across the gap": ["r²SCAN"]}, "lowest_held_charges_as_the_Fermi_level_rises_through_that_gap": {"bare": {"HSE06": ["0", "−1"], "HISS": ["0", "−1"], "TASK": ["0", "−1"], "r²SCAN": ["0", "−1"]}, "passivated": {"HSE06": ["0", "−1"], "HISS": ["0", "−1"], "TASK": ["0", "−1"], "r²SCAN": ["0"]}}, "charge_transition_levels_eV": {"bare": {"+1/0": {"HSE06": -0.21, "HISS": -0.15, "TASK": -0.48, "r²SCAN": -0.28}, "0/−1": {"HSE06": 0.56, "HISS": 0.89, "TASK": 0.33, "r²SCAN": 0.33}}, "passivated": {"0/−1": {"HSE06": 0.89, "HISS": 1.12, "TASK": 0.69, "r²SCAN": 0.6}}}, "agreement_of_the_functionals": {"all_give_the_reaction_with_the_elements_one_sign": true}, "bare_at_mid-gap_in_HSE06": [{"charge": "0", "net_spin_moment_mu_B": 1, "atoms": [{"atom": "Si100", "bonds_angstrom": {"Si105": 2.298, "Si92": 2.308, "Ge93": 2.385}, "bond_angles_degrees": [100.2, 113.1, 114.7], "iao_charge": -0.05, "iao_charge_in_the_clean_stack": 0.06}], "largest_move_of_a_host_atom_angstrom": {"within 5 Å": 0.05, "beyond": 0.02}, "hirshfeld_spins": {"Si100": 0.57}, "hyperfine_couplings_MHz": [{"atom": "Si100", "isotope": "Si-29", "isotropic": -293.4, "principal_values": [-430.7, -225.6, -224.0]}, {"atom": "Si84", "isotope": "Si-29", "isotropic": -26.8, "principal_values": [-37.5, -21.8, -21.2]}, {"atom": "Si105", "isotope": "Si-29", "isotropic": 18.1, "principal_values": [7.5, 22.1, 24.6]}, {"atom": "Ge103", "isotope": "Ge-73", "isotropic": -15.3, "principal_values": [-20.8, -12.8, -12.3]}], "localised_orbitals": [{"eV": 0.99, "spin": "down", "filling": 0.0, "share_on_the_near_atoms": 0.78, "largest_shares": {"Si100": 0.43}}], "included_correction_for_periodic_images_eV": 0.0}], "passivated_in_HSE06": [{"charge": "0", "net_spin_moment_mu_B": 0, "atoms": [{"atom": "B209", "bonds_angstrom": {"Si105": 1.975, "Si92": 2.001, "Ge93": 2.084}, "bond_angles_degrees": [108.5, 124.0, 124.5], "iao_charge": -0.48}], "new_bonds_angstrom": {"Si92–B209": 2.0, "Ge93–B209": 2.08, "Si105–B209": 1.98}, "largest_move_of_a_host_atom_angstrom": {"within 5 Å": 0.24, "beyond": 0.2}, "localised_orbitals": [{"eV": 1.05, "spin": "both", "filling": 0.0, "share_on_the_near_atoms": 0.74, "largest_shares": {"B209": 0.4}}], "included_correction_for_periodic_images_eV": 0.0, "near_atoms_angstrom": {"B209": [0.0, 0.0, 0.0], "Si105": [0.88, -0.61, 1.66], "Si92": [-1.39, -1.04, -1.0], "Ge93": [1.17, 1.5, -0.85], "O174": [1.42, 0.68, 2.52], "O200": [0.26, -1.62, 2.81], "Ge103": [2.57, -2.08, 0.68], "Si84": [-0.05, -2.4, -2.43], "Si87": [2.56, 0.23, -2.4], "Si99": [-2.47, -2.68, 0.32], "Si82": [-0.15, 2.97, -2.22], "Si83": [-2.84, 0.14, -2.45], "Ge95": [1.45, -3.56, -0.98], "O208": [-1.29, -3.69, 0.83], "Si101": [2.93, 2.72, 0.33], "O107": [-3.24, 2.45, -0.46], "Si79": [1.23, -1.06, -3.81]}}, {"charge": "−1", "net_spin_moment_mu_B": 1, "atoms": [{"atom": "B209", "bonds_angstrom": {"Si105": 1.94, "Si92": 1.97, "Ge93": 2.07}, "bond_angles_degrees": [107.1, 121.5, 123.2], "iao_charge": -0.78}], "new_bonds_angstrom": {"Si92–B209": 1.97, "Ge93–B209": 2.07, "Si105–B209": 1.94}, "largest_move_of_a_host_atom_angstrom": {"within 5 Å": 0.26, "beyond": 0.21}, "hirshfeld_spins": {"B209": 0.46, "Si105": 0.09, "Si92": 0.07}, "hyperfine_couplings_MHz": [{"atom": "B209", "isotope": "B-11", "isotropic": 64.9, "principal_values": [34.2, 34.5, 125.9]}, {"atom": "Si84", "isotope": "Si-29", "isotropic": -74.8, "principal_values": [-84.2, -71.2, -69.2]}, {"atom": "Si87", "isotope": "Si-29", "isotropic": -51.3, "principal_values": [-60.7, -47.3, -45.9]}, {"atom": "Si105", "isotope": "Si-29", "isotropic": 50.5, "principal_values": [46.8, 51.3, 53.3]}], "localised_orbitals": [{"eV": 0.78, "spin": "up", "filling": 1.0, "share_on_the_near_atoms": 0.78, "largest_shares": {"B209": 0.42}}], "included_correction_for_periodic_images_eV": 0.05}], "charges_tried_and_not_held_with_the_passivant": {"HSE06": {"−2": "an electron lay in the stack's own empty states, wholly or in part"}, "r²SCAN": {"−2": "an electron lay in the stack's own empty states, wholly or in part"}}, "run_times": ["r²SCAN relaxation in our DFT code, 5 runs (207 to 208 atoms): 37 to 109 s each on 16 vCPUs (AMD EPYC).", "search of the defect's forms with the learned potential PET-MAD, 2 runs (207 atoms): 158 to 172 s each on 16 vCPUs (AMD EPYC).", "r²SCAN single point with a search for lower states in our DFT code, 4 runs (207 to 208 atoms): 87 to 319 s each on 16 vCPUs (AMD EPYC).", "r²SCAN rough single points on the proposed forms in our DFT code, 2 runs (207 atoms): 15 to 99 s each on 16 vCPUs (AMD EPYC, Intel Xeon 6975P-C).", "HSE06 relaxation in our DFT code, 4 runs (207 to 208 atoms): 195 to 401 s each on 16 vCPUs (AMD EPYC).", "HSE06 single point with a search for lower states in our DFT code, 3 runs (207 to 208 atoms): 30 to 34 s each on one H100.", "HSE06 single point with a search for lower states in our DFT code, 3 runs (207 atoms): 27 to 33 s each on one H200.", "HISS single point with a search for lower states in our DFT code, 4 runs (207 to 208 atoms): 46 to 58 s each on one H200.", "TASK single point with a search for lower states in our DFT code, 4 runs (207 to 208 atoms): 86 to 239 s each on 16 vCPUs (AMD EPYC).", "r²SCAN relaxation in our DFT code, 5 runs (207 atoms): 11 to 18 s each on one H100.", "r²SCAN single point with a search for lower states in our DFT code, 2 runs (207 atoms): 11 to 13 s each on one H100.", "HSE06 relaxation in our DFT code, 3 runs (207 atoms): 13 to 26 s each on one H100.", "HISS single point with a search for lower states in our DFT code, 2 runs (207 atoms): 48 to 50 s each on one H100.", "TASK single point with a search for lower states in our DFT code, 2 runs (207 atoms): 12 to 13 s each on one H100."]}